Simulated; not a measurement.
{"formula": "ErFe3(BO3)4", "space_group": "R32", "property": "band gap", "method": {"name": "HSE06, without phonons or spin–orbit coupling", "program": "our DFT code", "known_error": "In our tests on 44 magnetic insulators of 3d metals, HSE06 missed the measured gap, mostly an edge of absorption, by 0.7 eV on average, and was usually too wide."}, "notes": ["Whether the gap is direct is judged in the zone of the magnetic cell, which is twice as large as the crystal's primitive cell and folds its bands.", "Real 4f levels can lie within the gap, and absorb light below it.", "Excitations within a partly filled d shell can absorb light far below this gap.", "The remaining notes are on the crystal's structure and ground state.", "Er is calculated as trivalent, with its 4f electrons held in the core, so their moment and levels are left out. Its PAW file is pslibrary's, regenerated with an added f projector that was set by agreement with VASP.", "r²SCAN+U can choose the wrong magnetic order, or give one to a crystal that really has none."], "structure": {"cell": {"a": 9.535, "c": 7.555}, "sites": [["Er", "3a", 0, 0, 0], ["Fe", "9d", 0.4525, 0, 0], ["B", "3b", 0, 0, 0.5], ["B", "9e", 0.5492, 0, 0.5], ["O", "9e", 0.1439, 0, 0.5], ["O", "9e", 0.4058, 0, 0.5], ["O", "18f", 0.0223, 0.8144, 0.1794]], "relaxed_in": "r²SCAN+U (U = 2.5 eV on Fe)", "starting_structure": "a measured one from the Crystallography Open Database"}, "values": {"band_gap_eV": 3.8, "gap_type": "direct", "least_direct_gap_eV": 3.8, "sizes_of_the_largest_moments_within_atomic_spheres_μB": {"Fe": 4.08}}, "ground_state": {"method": "r²SCAN+U", "program": "our DFT code", "energy_above_hull_meV_per_atom": 23, "band_gap_eV": 2.71, "magnetic_order_without_4f_moments": "antiferromagnetic"}, "run_times": {"this_property": ["Our DFT code, HSE06 single point with band energies (40 atoms, 3×3×3 k-mesh, bands at 3 k-points, spin-polarised): 10 min on 16 vCPUs (Intel Xeon)."]}}